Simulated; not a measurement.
{"formula": "Al4Sb3As", "space_group": "P-43m", "property": "a dopant's or impurity's charge states, levels and formation energy", "of": {"defect": "H on As's site"}, "series": ["Guests on As's site in Al4Sb3As (P-43m)", "H on As's site in different crystals"], "results": {"r²SCAN+rVV10": {"method": {"name": "r²SCAN+rVV10 supercell at one k-point, searched from several starting structures in PBEsol, corrected for its size, and set against HSE06's band edges, with the energies of the states that are stable or nearly so from a larger supercell of 96 atoms at four k-points", "program": "VASP 6.6.1 for the supercells and the alignment of the band edges, and our DFT code for the host's permittivities, gap in HSE06 and competing phases, with our own scripts for the search, the relaxations and the size correction", "known_error": "As it's run here, against 16 measured levels of s and p elements on a site (12 in Si or Ge), this method was 0.09 eV off on average, or 7% of the gap (34% at worst), where guessing mid-gap is 31% off. That passed our mark. It gave no value for 2 more. The tests of the method as it's run here weren't blind: the calculation, and our rules for which values count, were refined after results on those cases had been seen, though nothing was fitted to them. Formation energies were checked only for 8 interstitial 3d metals in Si, and were 0.43 eV (16%) from measured ones on average, and mostly too low.", "formation_energies": "They are VASP's, all raised by 0.02 eV, which is our DFT code's difference from it on single points at a charge of 0, each with its own elements. That is because VASP's PAW files here are lighter."}, "values": {"host_band_gap_in_HSE06_eV": 1.42, "stable_charges": [2, 0, -1, -2], "transition_levels": [{"charges": "+2/0", "above_valence_band_eV": 0.5, "below_conduction_band_eV": 0.92}, {"charges": "0/-1", "above_valence_band_eV": 1.08, "below_conduction_band_eV": 0.35}, {"charges": "-1/-2", "above_valence_band_eV": 1.19, "below_conduction_band_eV": 0.24}], "formation_energy_with_fermi_level_at_valence_band_top_eV": {"+2": 2.29, "+1": 3.02, "0": 3.29, "-1": 4.37, "-2": 5.55, "-3": 7.58}, "formation_energy_with_fermi_level_in_mid_gap_eV": 3.29, "growth_for_these_energies": {"favours_the_defect": "most", "chemical_potentials_from_elements_at_0_K_eV": {"H": -0.71, "As": -1.22}, "in_equilibrium_with": ["the phases into which the crystal would decompose, in its place", "elemental Al", "H₂ gas at 1000 K and 1 bar", "solid AlAs from the Materials Project"]}, "unpaired_electrons": {"+2": 0, "0": 0, "-1": 1, "-2": 0}}, "bader_charges": {"method": "Bader's partition of r²SCAN+rVV10's density in our DFT code, on VASP's structures and spins, in units of e. They are usually much smaller than formal charges.", "by_the_cell's_charge": {"+2": {"guest": -0.75, "atom_that_it_replaces": -2.03, "nearest_neighbours": [{"element": "Al", "count": 1, "mean_charge": 2.03, "in_the_perfect_crystal": 1.91}]}, "0": {"guest": -0.82, "atom_that_it_replaces": -2.03, "nearest_neighbours": [{"element": "Al", "count": 2, "mean_charge": 1.86, "in_the_perfect_crystal": 1.91}]}, "−1": {"guest": -0.84, "atom_that_it_replaces": -2.03, "nearest_neighbours": [{"element": "Al", "count": 2, "mean_charge": 1.5, "in_the_perfect_crystal": 1.91}]}, "−2": {"guest": -0.84, "atom_that_it_replaces": -2.03, "nearest_neighbours": [{"element": "Al", "count": 2, "mean_charge": 1.52, "in_the_perfect_crystal": 1.91}]}}}, "second_code": {"method": "Our DFT code repeated the stable states in r²SCAN+rVV10 as single points on VASP's structures and spins, with its own PAW files and its own energies of the elements. It then searched each for a lower electronic state, with the spin free and the atoms held. The structures, the band edges, any change in a larger supercell and any hydrogen-like estimate are taken from the first calculation, so those aren't checked.", "levels_above_valence_band": {"(+2/0)": {"VASP_eV": 0.5, "dft_eV": 0.54, "difference_as_percent_of_the_gap": 2.8}, "(0/−1)": {"VASP_eV": 1.08, "dft_eV": 1.1, "difference_as_percent_of_the_gap": 1.4}, "(−1/−2)": {"VASP_eV": 1.19, "dft_eV": 1.19, "difference_as_percent_of_the_gap": 0.0}}, "formation_energy_from_the_elements_in_mid_gap": {"VASP_eV": 3.78, "dft_eV": 3.79, "difference_as_percent": 0.5}, "search_by_charge": {"+2": "It found no state more than 0.05 eV lower.", "0": "It found no state more than 0.05 eV lower.", "−1": "It found no state more than 0.05 eV lower.", "−2": "It found no state more than 0.05 eV lower."}}, "g0w0": {"method": "Our DFT code ran G₀W₀ from r²SCAN, without spin–orbit coupling, on the host's own cell, with a k-mesh of 4×4×4, and on the defect's closed shells, with the supercell's 48 sites and one k-point. A closed shell's quasiparticle gives the level with the atoms held, and our own code corrects that for the cell's size, taking its charge as a point. VASP's energy of the relaxation that follows is added where an electron leaves, and subtracted where one arrives. A level that takes several electrons at once is the mean of its steps. These levels weren't converged in the cell's size or checked against measurements, and a d or f level can depend strongly on the functional from which G₀W₀ starts.", "host's_gap_eV": 1.66, "levels": {"(0/−1)": {"r²SCAN+rVV10's_level_as_percent_of_HSE06's_gap": 76, "G₀W₀'s_level_above_its_valence_band_eV": 1.29, "as_percent_of_its_gap": 78, "steps": [{"from_charge": 0, "to_charge": -1, "G₀W₀'s_level_with_the_atoms_held_eV": 1.69, "r²SCAN+rVV10's_relaxation_energy_eV": 0.28, "change_in_a_larger_supercell_eV": -0.12}]}, "(−1/−2)": {"r²SCAN+rVV10's_level_as_percent_of_HSE06's_gap": 83, "G₀W₀'s_level_above_its_valence_band_eV": 1.25, "as_percent_of_its_gap": 75, "steps": [{"from_charge": -2, "to_charge": -1, "G₀W₀'s_level_with_the_atoms_held_eV": 1.01, "r²SCAN+rVV10's_relaxation_energy_eV": 0.19, "change_in_a_larger_supercell_eV": 0.05}]}}}}, "HSE06": {"method": {"name": "HSE06 supercell at one k-point, with the atoms relaxed from where r²SCAN+rVV10 left them after a search in PBEsol, and corrected for its size, with r²SCAN+rVV10's changes of energy in a larger supercell of 96 atoms at four k-points", "program": "Our DFT code, after the semilocal runs in VASP 6.6.1, with our own scripts for the search, the relaxations and the size correction", "known_error": "As it's run here, against 18 measured levels of s and p elements on a site (13 in Si or Ge), this method was 0.08 eV off on average, or 9% of the gap (36% at worst), and mostly too high, where guessing mid-gap is 32% off. That passed our mark. The tests of the method as it's run here weren't blind: the calculation, and our rules for which values count, were refined after results on those cases had been seen, though nothing was fitted to them."}, "values": {"host_band_gap_eV": 1.42, "stable_charges": [2, 0, -2], "further_charges_may_be_stable": true, "transition_levels": [{"charges": "+2/0", "above_valence_band_eV": 0.57, "below_conduction_band_eV": 0.86}, {"charges": "0/-2", "above_valence_band_eV": 1.09, "below_conduction_band_eV": 0.33}]}}, "DD-RSH-CAM": {"method": {"name": "DD-RSH-CAM supercell at one k-point, with the atoms relaxed from where r²SCAN+rVV10 left them after a search in PBEsol, and corrected for its size, with r²SCAN+rVV10's changes of energy in a larger supercell of 96 atoms at four k-points", "program": "Our DFT code, after the semilocal runs in VASP 6.6.1, with our own scripts for the search, the relaxations and the size correction", "known_error": "As it's run here, against 16 measured levels of s and p elements on a site (13 in Si or Ge), this method was 0.10 eV off on average, or 10% of the gap (42% at worst), and mostly too high, where guessing mid-gap is 31% off. That passed our mark. It gave no value for 2 more. The tests of the method as it's run here weren't blind: the calculation, and our rules for which values count, were refined after results on those cases had been seen, though nothing was fitted to them."}, "values": {"host_band_gap_eV": 1.47, "stable_charges": [2, 0, -1, -2], "transition_levels": [{"charges": "+2/0", "above_valence_band_eV": 0.54, "below_conduction_band_eV": 0.93}, {"charges": "0/-1", "above_valence_band_eV": 1.1, "below_conduction_band_eV": 0.37}, {"charges": "-1/-2", "above_valence_band_eV": 1.12, "below_conduction_band_eV": 0.35}]}}}, "formation_energy_from_the_elements_in_mid_gap": {"about": "The guest comes from its element at 0 K, and any atom that it replaces returns to its own, so no compound limits their chemical potentials. The Fermi level is in the middle of HSE06's gap, and each method has its own lowest charge there. The elements have r²SCAN's structures and magnetic orders in each method, but for weak moments and moves worth under 0.05 eV, and any change that r²SCAN found in a larger supercell is added in each. Unless it's noted otherwise, the r²SCAN and rev-vdW-DF2 values are VASP's, shifted by our DFT code's difference from it on single points in r²SCAN. The HSE06 value comes from the same code and supercells as its levels, with no dispersion forces. The rev-vdW-DF2 value comes from single points in VASP on r²SCAN's structures and spins, at each charge within 0.5 eV of the lowest in r²SCAN. HSE06's and rev-vdW-DF2's formation energies haven't been checked against measurements.", "r²SCAN+rVV10": {"program": "VASP, shifted towards our DFT code", "charge": 0, "energy_eV": 3.79}, "HSE06": {"program": "our DFT code", "charge": 0, "energy_eV": 3.81, "by_charge_with_fermi_level_at_valence_band_top_eV": {"+2": 2.67, "0": 3.81, "−2": 5.99}}, "rev-vdW-DF2": {"program": "VASP, shifted towards our DFT code", "charge": 0, "energy_eV": 3.19}, "agreement": {"on_the_sign": "they agree", "spread_eV": 0.62}}, "explaining_quantities": {"about": "These are for the first supercell, and the charges that came out stable, except those whose energy is only an estimate. Each functional relaxes from the last one's structure, and stops once it's predicted to gain under 8 meV more (16 in r²SCAN, after its first step), so distances may be a few hundredths of an Å off its own minimum, or still the last one's. One k-point can split bonds that should be equal, by as much as 6% for a soft centre in a narrow gap, and so a splitting of that size doesn't show a real distortion. A guest's move off its site may be false too. Orbitals are Kohn–Sham ones at the supercell's one k-point, which misses the band edges, and count from that functional's own valence-band top with no correction for the cell's charge, so they aren't transition levels. The nearest atoms needn't all be bonded.", "host_band_edges_on_r²SCAN+rVV10's_structure_with_the_mean_potentials_aligned": {"r²SCAN+rVV10": {"valence_band_top_eV": 0.0, "conduction_band_bottom_eV": 1.13}, "HSE06": {"valence_band_top_eV": -0.26, "conduction_band_bottom_eV": 1.17}}, "host_static_permittivity_in_r²SCAN_principal_values": [11.3, 11.3, 11.3], "r²SCAN+rVV10": {"moments_and_shares": "within VASP's atomic spheres", "nearest_atoms_of_the_replaced_atom_Å": {"Al": [2.51, 2.51, 2.51, 2.51]}, "by_charge": {"+2": {"nearest_atoms_Å": {"Al": [1.61, 3.44], "Sb": [3.57, 3.57]}, "guest_off_its_site_Å": 0.86, "largest_move_of_a_host_atom_Å": 0.73, "the_cell's_moment_μB": 0, "highest_filled_orbital": {"eV": -0.63, "percent_on_the_guest": 0}, "lowest_empty_orbital": {"eV": 1.09, "percent_on_the_guest": 1}}, "0": {"nearest_atoms_Å": {"Al": [1.86, 1.88, 3.34, 3.36]}, "guest_off_its_site_Å": 1.4, "largest_move_of_a_host_atom_Å": 0.62, "the_cell's_moment_μB": 0, "highest_filled_orbital": {"eV": -0.3, "percent_on_the_guest": 1}, "lowest_empty_orbital": {"eV": 1.14, "percent_on_the_guest": 1}}, "-1": {"nearest_atoms_Å": {"Al": [1.65, 1.98, 3.17, 3.2]}, "guest_off_its_site_Å": 1.28, "largest_move_of_a_host_atom_Å": 1.09, "the_cell's_moment_μB": 1, "moment_on_the_guest_μB": 0.0, "highest_filled_orbital": {"eV": 0.23, "percent_on_the_guest": 0}, "lowest_empty_orbital": {"eV": 0.75, "percent_on_the_guest": 0}}, "-2": {"nearest_atoms_Å": {"Al": [1.63, 1.94, 3.08, 3.12]}, "guest_off_its_site_Å": 1.21, "largest_move_of_a_host_atom_Å": 1.35, "the_cell's_moment_μB": 0, "highest_filled_orbital": {"eV": 0.4, "percent_on_the_guest": 0}, "lowest_empty_orbital": {"eV": 1.4, "percent_on_the_guest": 0}}}}, "HSE06": {"moments_and_shares": "Hirshfeld's and Voronoi's, in our DFT code", "nearest_atoms_of_the_replaced_atom_Å": {"Al": [2.51, 2.51, 2.51, 2.51]}, "by_charge": {"+2": {"nearest_atoms_Å": {"Al": [1.63, 3.53], "Sb": [3.57, 3.57]}, "guest_off_its_site_Å": 0.88, "largest_move_of_a_host_atom_Å": 0.76, "the_cell's_moment_μB": 0, "highest_filled_orbital": {"eV": -0.67, "percent_on_the_guest": 0}, "lowest_empty_orbital": {"eV": 1.49, "percent_on_the_guest": 5}}, "0": {"no_atom_moved_in_this_functional": true, "nearest_atoms_Å": {"Al": [1.86, 1.88, 3.35, 3.36]}, "guest_off_its_site_Å": 1.4, "largest_move_of_a_host_atom_Å": 0.62, "the_cell's_moment_μB": 0, "highest_filled_orbital": {"eV": -0.32, "percent_on_the_guest": 2}, "lowest_empty_orbital": {"eV": 1.49, "percent_on_the_guest": 11}}, "-2": {"nearest_atoms_Å": {"Al": [1.64, 1.95, 3.11, 3.13]}, "guest_off_its_site_Å": 1.22, "largest_move_of_a_host_atom_Å": 1.37, "the_cell's_moment_μB": 0, "highest_filled_orbital": {"eV": 0.4, "percent_on_the_guest": 2}, "lowest_empty_orbital": {"eV": 1.71, "percent_on_the_guest": 5}}}}, "DD-RSH-CAM": {"moments_and_shares": "Hirshfeld's and Voronoi's, in our DFT code", "nearest_atoms_of_the_replaced_atom_Å": {"Al": [2.51, 2.51, 2.51, 2.51]}, "by_charge": {"+2": {"nearest_atoms_Å": {"Al": [1.62, 3.51], "Sb": [3.57, 3.58]}, "guest_off_its_site_Å": 0.87, "largest_move_of_a_host_atom_Å": 0.75, "the_cell's_moment_μB": 0, "highest_filled_orbital": {"eV": -0.67, "percent_on_the_guest": 0}, "lowest_empty_orbital": {"eV": 1.54, "percent_on_the_guest": 5}}, "0": {"nearest_atoms_Å": {"Al": [1.85, 1.87, 3.33, 3.34]}, "guest_off_its_site_Å": 1.4, "largest_move_of_a_host_atom_Å": 0.62, "the_cell's_moment_μB": 0, "highest_filled_orbital": {"eV": -0.32, "percent_on_the_guest": 2}, "lowest_empty_orbital": {"eV": 1.54, "percent_on_the_guest": 11}}, "-1": {"nearest_atoms_Å": {"Al": [1.65, 1.99, 3.17, 3.2]}, "guest_off_its_site_Å": 1.28, "largest_move_of_a_host_atom_Å": 1.08, "the_cell's_moment_μB": 1, "moment_on_the_guest_μB": 0.01, "highest_filled_orbital": {"eV": 0.29, "percent_on_the_guest": 3}, "lowest_empty_orbital": {"eV": 1.11, "percent_on_the_guest": 3}}, "-2": {"nearest_atoms_Å": {"Al": [1.64, 1.94, 3.1, 3.12]}, "guest_off_its_site_Å": 1.22, "largest_move_of_a_host_atom_Å": 1.37, "the_cell's_moment_μB": 0, "highest_filled_orbital": {"eV": 0.38, "percent_on_the_guest": 3}, "lowest_empty_orbital": {"eV": 1.77, "percent_on_the_guest": 5}}}}}, "structure": {"host": {"relaxed_in": "r²SCAN+rVV10", "relaxed_by": "our DFT code", "cell": {"a": 6.035}, "sites": [["Al", "4e", 0.2401, 0.2401, 0.2401], ["Sb", "3c", 0, 0.5, 0.5], ["As", "1a", 0, 0, 0]], "starting_structure": "an ordered model of a disordered alloy, made by putting other elements into a structure from the Materials Project or the Crystallography Open Database and relaxing it with the learned potential PET-OMat"}, "defect_in_r²SCAN+rVV10": {"supercell_vectors_Å": [[-6.035, -6.035, 6.035], [-6.035, 6.035, 6.035], [-6.035, 0.0, -12.07]], "the_16_nearest_atoms_from_the_guest_by_charge_Å": {"+2": [["Al", 0.96, -0.96, -0.87], ["Al", -2.26, 2.26, -1.28], ["Sb", 2.58, 0.43, -2.43], ["Sb", -0.43, -2.57, -2.44], ["Sb", 2.55, -2.54, 0.56], ["Al", 1.43, 2.3, 2.44], ["Al", -2.3, -1.44, 2.44], ["Sb", -3.51, 0.36, -2.5], ["Sb", -0.37, 3.51, -2.5], ["Sb", -3.51, -2.62, 0.5], ["Sb", 2.65, 3.51, 0.5], ["Sb", -0.37, -2.62, 3.65], ["Sb", 2.64, 0.37, 3.66], ["Al", 1.01, 1.83, -4.03], ["Al", -1.87, -1.05, -4.03], ["Al", 4.18, 1.82, -0.85]], "0": [["Al", -0.32, -1.31, 1.28], ["Al", -0.32, 1.3, -1.31], ["Al", 3.02, 1.05, 0.96], ["Al", 3.0, -1.02, -1.09], ["Sb", -1.74, 0.03, 3.02], ["Sb", -1.71, 3.06, 0.06], ["Sb", -1.72, -0.06, -3.07], ["Sb", -1.75, -3.06, -0.03], ["Al", -3.29, -1.45, -1.46], ["Al", -3.32, 1.59, 1.58], ["Sb", 1.44, -2.74, -2.77], ["Sb", 1.56, 2.76, 2.69], ["Sb", 1.43, -2.81, 2.74], ["Sb", 1.31, 2.84, -2.87], ["Al", 0.01, 1.46, 4.43], ["As", -4.67, 0.02, 0.07]], "-1": [["Al", -1.06, 0.6, -1.1], ["Al", 1.42, -0.43, 1.31], ["Al", -0.7, -2.4, 1.94], ["Al", 2.03, -2.36, -0.75], ["Sb", -2.63, 2.01, 0.45], ["Sb", 0.5, 1.99, -2.69], ["Sb", 0.55, 1.67, 3.2], ["Sb", 3.31, 1.69, 0.47], ["Sb", -2.5, -1.08, -2.58], ["Al", -0.93, 3.45, 1.88], ["Al", 1.96, 3.44, -1.01], ["Sb", -2.51, -1.14, 3.45], ["Sb", 3.53, -1.12, -2.6], ["Al", -4.1, 0.38, 1.95], ["Al", 1.99, 0.37, -4.18], ["Sb", -2.4, -4.02, 0.49]], "-2": [["Al", -1.07, 0.7, -1.02], ["Al", 1.3, -0.53, 1.35], ["Al", 2.09, -2.17, -0.66], ["Al", -0.71, -2.18, 2.11], ["Sb", 0.51, 2.12, -2.56], ["Sb", -2.59, 2.12, 0.58], ["Sb", -2.53, -0.96, -2.49], ["Sb", 3.3, 1.81, 0.62], ["Sb", 0.58, 1.79, 3.32], ["Al", 1.97, 3.58, -0.85], ["Al", -0.89, 3.58, 2.01], ["Sb", 3.57, -0.98, -2.52], ["Sb", 0.6, -3.84, -2.32], ["Sb", -2.56, -0.99, 3.62], ["Al", 2.0, 0.51, -4.08], ["Sb", -2.39, -3.85, 0.64]]}}}, "notes": {"on all the methods": ["Charges from +2 to −4 were calculated, in a supercell of 48 atoms whose images lie 10.5 Å apart. There, at one mean-value k-point, away from Γ, VASP relaxed 99 defect structures with PBEsol, and then, with r²SCAN+rVV10, the best at each charge that the defect held. A relaxation stops, often at its first step in the second functional, once it is predicted to gain under 4 meV more in the first or 8 meV in the second (16 after its first step), and that gain is counted. One that runs out of steps may have up to 50 meV left. The size correction (after Kumagai and Oba) uses a static permittivity of 11.3. Of the structures in PBEsol, 60 began from random distortions, at charges of +2, +1, 0, −1 and −2. Where PBEsol left other forms near the best there, the lowest few were relaxed in r²SCAN+rVV10 too. Last, 14 in PBEsol began from the best structure of a nearby charge. That stage found no clearly lower state that is counted. Since the first supercell's size can decide between close structures, one more of them, at a charge of +2, was relaxed in r²SCAN+rVV10 in a larger one too. No clearly lower state came of that.", "Only the nearest neighbours are listed, so longer bonds may be left out.", "Every value leaves out spin–orbit coupling, which in r²SCAN+rVV10 narrows the host's gap by 0.18 eV (16%).", "The host was relaxed with its symmetry kept. On a coarser k-mesh that both codes took, VASP's gap with the supercell's PAW files differs from our DFT code's in HSE06 by +0.018 eV (+1.3%), and in DD-RSH-CAM by +0.088 eV (+6.0%). The conduction-band bottom is set by our DFT code's gap, so depths below it from VASP's cells would change by as much against VASP's own.", "DD-RSH-CAM's share of exact exchange comes from the electronic permittivity in r²SCAN, and wasn't made self-consistent. Fitted to the screening in the random-phase approximation on r²SCAN's bands, its inverse range is 1.16 Å⁻¹.", "The search can still miss a lower structure. In 91 settled defects of a random sample, twelve further random starting structures at each charge that they held lowered the least energy at some Fermi level by over 0.1 eV in 11, in r²SCAN's first supercell. The median of those falls was 0.4 eV (17% of the gap), and the largest 1.9 eV. Counting unstable charges too, 27 of 424 states fell by over 0.1 eV. This record's values include no such further random structures.", "To scale any error here, 0.1 eV is 7% of this crystal's gap in HSE06. The tests and other runs of ours that the methods' notes cite mostly used earlier builds of the programs."], "on r²SCAN+rVV10": ["Aligned by the mean electrostatic potential, HSE06's valence-band top lies 0.26 eV below r²SCAN+rVV10's, and its conduction-band bottom 0.04 eV above r²SCAN+rVV10's, whose gap is 1.13 eV with the supercell's settings. Unless it is said below, a deep level stays put while those edges move, so its depth changes by that edge's shift.", "With r²SCAN+rVV10, VASP also relaxed the states that are stable or nearly so in a larger supercell, of 96 atoms whose images lie 14.8 Å apart, and corrected them likewise. That changed their energies by −0.09 eV at +2, −0.03 eV at +1, 0.00 eV at 0, −0.12 eV at −1 and −0.07 eV at −2. In that cell they and the perfect crystal were last relaxed with four k-points in place of one, which by itself changed their energies by up to 0.10 eV. The results include those changes, while the structures and the relaxation that follows a capture are the first cell's. Any other charge takes the change of the nearest one that was repeated. Counting from the valence-band top, the first cell alone gave (+2/0) at 0.46 eV; (0/−2) at 1.17 eV. A still larger cell might move (0/−1) by up to as much again, either way.", "The level (+2/0) takes more than one electron at once (negative U), and there the charge +1 lies 0.23 eV higher.", "At a charge of +2, it has 1 Al at 1.61 Å, where As had 4 Al at 2.51 Å (of which 3 Al are now 3.44 to 3.65 Å away), and lies 0.9 Å off the site, and 3 Al atoms have moved 0.7 Å away from the defect's site. At a charge of 0, it has 2 Al at 1.87 Å, where As had 4 Al at 2.51 Å (of which 2 Al are now 3.35 Å away), and lies 1.4 Å off the site. At a charge of −1, with one unpaired electron and 47% of the atoms' spin on two Al and one Sb, it has 2 Al at 1.65 to 1.98 Å, where As had 4 Al at 2.51 Å (of which 2 Al are now 3.17 to 3.20 Å away), and lies 1.3 Å off the site, and one Al atom has moved 1.1 Å towards the defect's site. At a charge of −2, it has 2 Al at 1.63 to 1.94 Å, where As had 4 Al at 2.51 Å (of which 2 Al are now 3.08 to 3.12 Å away), and lies 1.2 Å off the site, and one Al atom has moved 1.4 Å towards the defect's site.", "These energies put the crystal 26 meV per atom above its competing phases of other formulas, which is within the functional's error, so it is taken as level with them, which narrows the chemical potentials' range or fixes them.", "At a charge of +1 the defect can capture a hole from the valence-band top, which frees 0.73 eV. The atoms then move, by 5.2 amu^½ Å in mass-weighted distance, and give 0.56 eV to phonons, so the emission peaks at 0.16 eV. Of that relaxation, 0.05 eV is the correction for the cell's size, mostly for the ions' polarisation beyond it. The motion and its forces are only those within the cell. By the forces that set off that motion, the phonons' mean energy is 44 meV. That makes the band 0.37 eV wide at half its height in the cold, and 0.44 eV at 300 K. The two states' parabolas cross 0.01 eV up, which is the classical barrier to capture without light. Any error in HSE06's gap passes into these energies. This capture is at the level (+2/+1), 0.73 eV above the valence-band top and 0.70 eV below the conduction-band bottom. That isn't among the levels above, since the state at a charge of +1 misses being stable by 0.23 eV where it comes nearest. In that state, with one unpaired electron and 43% of the atoms' spin on one Al, it has 1 Al at 1.61 Å, where As had 4 Al at 2.51 Å (of which 3 Al are now 3.05 to 3.48 Å away), and lies 0.9 Å off the site. Stiff modes rule the phonons' mean energy, and far softer ones the atoms' motion, so that Huang–Rhys factor can't be trusted. By these energies so much of what the capture frees goes to phonons that it would hardly give light, so its peak and width are only for information. In our tests of an earlier version of this method in GaN, emission peaks were 0.15 to 0.9 eV too low, or 4 to 26% of its gap.", "That near the conduction-band bottom, and at so high a charge, (−1/−2) may not lie in the gap at all, given the error of the correction for the cell's size.", "With the Fermi level at the valence-band top, the formation energy is 9.41 eV at a charge of −4. By these runs that charge is never stable, and in a larger cell the defect may not keep it.", "H₂ is taken as no richer than at 1000 K and 1 bar, and all else is at 0 K.", "The size correction reaches 1.6 eV in the first supercell, so the energy at a charge of −3 is less sure. The charge −1 is stable by only 0.05 eV, which is within this method's error, so it may not be stable at all.", "The chemical potentials rest on energies at 0 K in r²SCAN+rVV10, by our DFT code, of the elements, the host and any competing phases, each relaxed within its symmetry and searched for lower magnetic states in small cells. Those phases were picked from lists of known and predicted crystals by earlier calculations and learned potentials' estimates, so one may have been missed. Unmeasured cells that seem to be only the host with a little of the guest weren't counted."], "on HSE06": ["Our DFT code then relaxed the perfect cell and seven of the defect's structures in HSE06, on the same lattice but without dispersion forces. The perfect cell's atoms moved by up to 0.01 Å, which gained 0.00 eV, and the defect's structures were given the same moves beforehand. The valence-band top and the gap of 1.42 eV are HSE06's by our DFT code for the crystal's own cell, whose atoms were relaxed likewise, but on a k-mesh and with its symmetry kept. That hardly changed the gap.", "At each structure's end our DFT code searched for a lower electronic state, with the net spin free. The atoms were held in that search, so it can miss a state that is lower only once they have moved. For the states that count it found none more than 0.03 eV lower.", "With r²SCAN+rVV10, VASP also relaxed the states that are stable or nearly so in a larger supercell, of 96 atoms whose images lie 14.8 Å apart, and corrected them likewise. That changed their energies by −0.09 eV at +2, −0.03 eV at +1, 0.00 eV at 0, −0.12 eV at −1 and −0.07 eV at −2. In that cell they and the perfect crystal were last relaxed with four k-points in place of one, which by itself changed their energies by up to 0.10 eV. HSE06 wasn't run in that cell, and its energies at those charges are given the same changes. A still larger cell might move a level by up to as much again, either way. Any other charge takes the change of the nearest one that was repeated.", "As the Fermi level rises through the gap, the defect's charge goes from +2 to 0, then −2. (+2/0) lies 0.57 eV above the valence-band top and 0.86 eV below the conduction-band bottom. It takes more than one electron at once (negative U), and there the charge +1 lies 0.23 eV higher. (0/−2) lies 1.09 eV above the valence-band top and 0.33 eV below the conduction-band bottom. It takes more than one electron at once, but there the charge −1 lies 0.00 eV higher, so near that a negative U isn't shown.", "Counting from the valence-band top, the study from r²SCAN+rVV10's energies, in the same gap, has (+2/0) at 0.50 eV; (0/−1) at 1.08 eV; (−1/−2) at 1.19 eV.", "At a charge of +2, it has 1 Al at 1.63 Å, where As had 4 Al at 2.52 Å (of which 3 Al are now 3.53 to 3.69 Å away), and lies 0.9 Å off the site, and 3 Al atoms have moved 0.7 to 0.8 Å away from the defect's site. At a charge of 0, it has 2 Al at 1.87 Å, where As had 4 Al at 2.52 Å (of which 2 Al are now 3.35 Å away), and lies 1.4 Å off the site. At a charge of −2, it has 2 Al at 1.64 to 1.95 Å, where As had 4 Al at 2.52 Å (of which 2 Al are now 3.12 Å away), and lies 1.2 Å off the site, and one Al atom has moved 1.4 Å towards the defect's site.", "The defect's own relaxation in HSE06 gained 0.01 eV at +2, 0.02 eV at +1, 0.00 eV at 0, 0.01 eV at −1, 0.01 eV at −2, 0.01 eV at −3 and 0.01 eV at −4.", "The following capture's numbers are only for information, and aren't settled, since one of its two states isn't counted as stable. At a charge of +1 the defect can capture a hole from the valence-band top, which frees 0.80 eV. The atoms then move, by 5.1 amu^½ Å in mass-weighted distance, and give 0.59 eV to phonons, so the emission peaks at 0.21 eV. Of that relaxation, 0.05 eV is the correction for the cell's size, mostly for the ions' polarisation beyond it. The motion and its forces are only those within the cell. By the forces that set off that motion, the phonons' mean energy is 32 meV, and so the Huang–Rhys factor is 19. That makes the band 0.32 eV wide at half its height in the cold, and 0.44 eV at 300 K. The two states' parabolas cross 0.02 eV up, which is the classical barrier to capture without light. Any error in HSE06's gap passes into these energies. This capture is at the level (+2/+1), 0.80 eV above the valence-band top and 0.63 eV below the conduction-band bottom. That isn't among the levels above, since the state at a charge of +1 misses being stable by 0.23 eV where it comes nearest. In that state, with one unpaired electron and 42% of the atoms' spin on one Al, it has 1 Al at 1.62 Å, where As had 4 Al at 2.52 Å (of which 3 Al are now 3.09 to 3.51 Å away), and lies 0.9 Å off the site."], "on DD-RSH-CAM": ["Our DFT code then relaxed the perfect cell and seven of the defect's structures in DD-RSH-CAM, on the same lattice but without dispersion forces. The perfect cell's atoms hardly moved. The valence-band top and the gap of 1.47 eV are DD-RSH-CAM's by our DFT code for the crystal's own cell, whose atoms were relaxed likewise, but on a k-mesh and with its symmetry kept. That hardly changed the gap. DD-RSH-CAM's share of exact exchange falls from 100% at short range to 10% at long range, which is the inverse of the crystal's electronic permittivity, and is half way between at 0.4 Å.", "At each structure's end our DFT code searched for a lower electronic state, with the net spin free. The atoms were held in that search, so it can miss a state that is lower only once they have moved. For the states that count it found none more than 0.03 eV lower.", "With r²SCAN+rVV10, VASP also relaxed the states that are stable or nearly so in a larger supercell, of 96 atoms whose images lie 14.8 Å apart, and corrected them likewise. That changed their energies by −0.09 eV at +2, −0.03 eV at +1, 0.00 eV at 0, −0.12 eV at −1 and −0.07 eV at −2. In that cell they and the perfect crystal were last relaxed with four k-points in place of one, which by itself changed their energies by up to 0.10 eV. DD-RSH-CAM wasn't run in that cell, and its energies at those charges are given the same changes. A still larger cell might move a level by up to as much again, either way. Any other charge takes the change of the nearest one that was repeated.", "As the Fermi level rises through the gap, the defect's charge goes from +2 to 0, then −1, then −2. (+2/0) lies 0.54 eV above the valence-band top and 0.93 eV below the conduction-band bottom. It takes more than one electron at once (negative U), and there the charge +1 lies 0.25 eV higher. (0/−1) lies 1.10 eV above the valence-band top and 0.37 eV below the conduction-band bottom. (−1/−2) lies 1.12 eV above the valence-band top and 0.35 eV below the conduction-band bottom.", "Counting from the valence-band top, the study from r²SCAN+rVV10's energies, in HSE06's gap of 1.4 eV, has (+2/0) at 0.50 eV; (0/−1) at 1.08 eV; (−1/−2) at 1.19 eV. That puts (+2/0) 0.92 eV, (0/−1) 0.35 eV and (−1/−2) 0.24 eV below HSE06's conduction-band bottom.", "At a charge of +2, it has 1 Al at 1.62 Å, where As had 4 Al at 2.51 Å (of which 3 Al are now 3.51 to 3.67 Å away), and lies 0.9 Å off the site, and 3 Al atoms have moved 0.7 to 0.8 Å away from the defect's site. At a charge of 0, it has 2 Al at 1.86 Å, where As had 4 Al at 2.51 Å (of which 2 Al are now 3.33 Å away), and lies 1.4 Å off the site. At a charge of −1, with one unpaired electron and 45% of the atoms' spin on three Al, it has 2 Al at 1.65 to 1.99 Å, where As had 4 Al at 2.51 Å (of which 2 Al are now 3.17 to 3.20 Å away), and lies 1.3 Å off the site, and one Al atom has moved 1.1 Å towards the defect's site. At a charge of −2, it has 2 Al at 1.64 to 1.94 Å, where As had 4 Al at 2.51 Å (of which 2 Al are now 3.11 Å away), and lies 1.2 Å off the site, and one Al atom has moved 1.4 Å towards the defect's site.", "The defect's own relaxation in DD-RSH-CAM gained 0.01 eV at +2, 0.01 eV at +1, 0.00 eV at 0, 0.00 eV at −1, 0.01 eV at −2, 0.01 eV at −3 and 0.01 eV at −4.", "The following capture's numbers are only for information, and aren't settled, since one of its two states isn't counted as stable. At a charge of +1 the defect can capture a hole from the valence-band top, which frees 0.80 eV. The atoms then move, by 5.1 amu^½ Å in mass-weighted distance, and give 0.57 eV to phonons, so the emission peaks at 0.23 eV. Of that relaxation, 0.04 eV is the correction for the cell's size, mostly for the ions' polarisation beyond it. The motion and its forces are only those within the cell. By the forces that set off that motion, the phonons' mean energy is 33 meV, and so the Huang–Rhys factor is 17. That makes the band 0.32 eV wide at half its height in the cold, and 0.43 eV at 300 K. The two states' parabolas cross 0.02 eV up, which is the classical barrier to capture without light. Any error in DD-RSH-CAM's gap passes into these energies. This capture is at the level (+2/+1), 0.80 eV above the valence-band top and 0.67 eV below the conduction-band bottom. That isn't among the levels above, since the state at a charge of +1 misses being stable by 0.25 eV where it comes nearest. In that state, with one unpaired electron and 40% of the atoms' spin on one Al, it has 1 Al at 1.62 Å, where As had 4 Al at 2.51 Å (of which 3 Al are now 3.06 to 3.49 Å away), and lies 0.9 Å off the site.", "The charge −1 is stable by only 0.01 eV, which is within this method's error, so it may not be stable at all."]}, "run_times": ["HSE06 single point, with a search for lower states, in our DFT code, 2 runs (48 atoms): 297 to 302 s each on 8 vCPUs (Intel Xeon).", "HSE06 relaxation, with a search for lower states, in our DFT code, 9 runs (48 atoms): 224 to 1,998 s each on 8 vCPUs (Intel Xeon).", "HSE06 band edges of the host in our DFT code, 2 runs (8 atoms): 9 s each on 16 vCPUs (AMD EPYC).", "HSE06 relaxation of the host's own cell in our DFT code (8 atoms): 12 s on 8 vCPUs (Intel Xeon).", "DD-RSH-CAM single point, with a search for lower states, in our DFT code, 2 runs (48 atoms): 257 to 504 s each on 8 vCPUs (Intel Xeon).", "DD-RSH-CAM relaxation, with a search for lower states, in our DFT code, 9 runs (48 atoms): 319 to 809 s each on 8 vCPUs (AMD EPYC, Intel Xeon).", "DD-RSH-CAM band edges of the host in our DFT code, 2 runs (8 atoms): 29 s each on 16 vCPUs (Intel Xeon).", "DD-RSH-CAM relaxation of the host's own cell in our DFT code (8 atoms): 22 s on 8 vCPUs (Intel Xeon).", "HSE06 single point of a reference in our DFT code, 2 runs (2 atoms): 5 to 65 s each on 8 vCPUs (AMD EPYC).", "r²SCAN+rVV10 single point, with a search for lower states, in our DFT code, 5 runs (48 atoms): 45 to 160 s each on 8 vCPUs (AMD EPYC, Intel Xeon).", "r²SCAN+rVV10 single point of a reference in our DFT code, 2 runs (2 atoms): 4 to 17 s each on 8 vCPUs (AMD EPYC, Intel Xeon).", "G₀W₀ of the host in our DFT code (8 atoms): 42 s on 16 vCPUs (AMD EPYC).", "G₀W₀ of a doped supercell in our DFT code, 2 runs (48 atoms): 138 to 154 s each on 16 vCPUs (Intel Xeon)."]}